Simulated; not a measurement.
{"material": "amorphous Si₀.₆Hf₀.₄O₁.₂₂N₀.₅₂ on 4H-SiC", "family": "amorphous insulators on GaN and silicon carbide", "design": {"channel": "4H-SiC", "host": "Si", "guest": "Hf", "share": 0.4, "nitrogen": 0.3}, "what": "one cell of amorphous Si₀.₆Hf₀.₄O₁.₂₂N₀.₅₂", "formula": "Hf17N22O51Si25", "method": "Quenched from the melt with the learned potential PET-MAD, which also gave the vibrations, and relaxed with its cell in r²SCAN (our DFT code). The gap with vibrations is from one snapshot, so its difference from the gap at rest is noisy. A gap is at Γ. It passes over one filled level for every 20 anions, and up to as many empty ones that are spread over fewer than ten atoms. The optical permittivity is from r²SCAN in VASP.", "check_against_measurements": {"summary": "Barriers for holes were compared with 18 photoemission values from three groups, mostly of simple oxides on GaN. A change of insulator within one group's values was 0.63 eV off, against 1.03 eV for predicting no change, but among the metal oxides alone it was hardly better than predicting no change. Barriers for electrons failed the same check (1.6 eV off, no better than no change), and oxynitrides, the interface's own dipole and the other properties are unchecked.", "properties": {"barrier for holes": {"bar": "missed, with an error in a change of 0.63 eV, where 0.5 was allowed and predicting no change gives 1.03", "least_change_taken_as_resolved": "0.65 eV"}}, "failed": {"barrier for electrons": "an error in a change of 1.63 eV, against a bar of 0.50 and 1.60 for predicting no change"}}, "known_limit": "Against 12 measured cases on GaN and SiC, ten of this method's conduction edges were within about 0.8 eV, as often high as low. MgO's was about 3 eV too low, and that of an oxide of Al and Ti 1.5 eV too high. So a change in the barrier for electrons between insulators was no better than predicting none.", "caveats": ["By our own rule, a cell is partly crystallised if its cations' strongest Bragg peak is over half a perfect crystal's. Glassy ones have 0.15 to 0.4 of it, and some lie between.", "The hybrid's gaps of these glasses can miss those of real films by about 2 eV either way. Silica's is 9.9 eV against a measured 8.9 (Afanas'ev and Stesmans, 2000), and MgO's barriers on GaN are 2.3 eV for holes and 0.1 for electrons, against a measured 1.2 and 2.8 (Supardan and colleagues, 2019)."], "quench_ps": 13.8, "partly_crystallised": false, "density_g_cm3": 5.106, "optical_permittivity_zz": 3.402, "gap_ev": {"r2scan": 4.14, "hse06": 5.14, "dielectric_dependent_pbe0": 6.289, "dielectric_dependent_pbe0_with_vibrations": 5.757}, "cations": {"Hf": {"anions_around": 6.059, "median_bond_angstrom": 2.143}, "Si": {"anions_around": 4.0, "median_bond_angstrom": 1.673}}, "largest_force_left_ev_angstrom": 0.052, "structure_from_learned_potential": {"lattice_angstrom": [[11.682, 0.0, 0.0], [0.0, 11.682, 0.0], [0.0, 0.0, 11.682]], "sites_fractional": [["Si", 0.6833, 0.4904, 0.277], ["Hf", 0.9124, 0.1432, 0.158], ["Hf", 0.6483, 0.0467, 0.2804], ["Hf", 0.0549, 0.0149, 0.6732], ["Si", 0.7673, 0.949, 0.0254], ["O", 0.2593, 0.0412, 0.6739], ["O", 0.4361, 0.8689, 0.6065], ["N", 0.4879, 0.9542, 0.9632], ["Si", 0.7745, 0.7122, 0.9179], ["O", 0.0867, 0.9896, 0.8426], ["O", 0.9857, 0.5858, 0.1941], ["N", 0.4059, 0.2041, 0.3502], ["Hf", 0.0617, 0.6998, 0.4946], ["O", 0.3477, 0.2385, 0.7567], ["O", 0.2775, 0.0802, 0.8888], ["O", 0.9996, 0.0521, 0.306], ["O", 0.5621, 0.128, 0.1572], ["O", 0.582, 0.7276, 0.2561], ["O", 0.4968, 0.2836, 0.5562], ["Hf", 0.4555, 0.375, 0.3022], ["O", 0.3398, 0.6395, 0.8827], ["Si", 0.2035, 0.954, 0.8989], ["Hf", 0.4442, 0.6558, 0.1923], ["Hf", 0.6219, 0.4963, 0.035], ["O", 0.8165, 0.2271, 0.056], ["O", 0.9985, 0.3085, 0.4073], ["Si", 0.711, 0.2483, 0.3816], ["N", 0.9164, 0.9043, 0.7045], ["O", 0.0753, 0.0538, 0.4998], ["Hf", 0.148, 0.6343, 0.2141], ["O", 0.0551, 0.8481, 0.4057], ["Si", 0.8609, 0.6279, 0.1516], ["Si", 0.2397, 0.1577, 0.7586], ["O", 0.4838, 0.7649, 0.0506], ["O", 0.5559, 0.7898, 0.7701], ["N", 0.6406, 0.3562, 0.3216], ["N", 0.6179, 0.1385, 0.4358], ["Si", 0.6966, 0.8042, 0.2499], ["N", 0.1918, 0.6319, 0.4033], ["Si", 0.8459, 0.6574, 0.6551], ["O", 0.4345, 0.3175, 0.1439], ["Si", 0.5663, 0.8178, 0.6312], ["N", 0.6828, 0.146, 0.756], ["Si", 0.4417, 0.1823, 0.1123], ["Si", 0.448, 0.4167, 0.566], ["N", 0.9008, 0.9743, 0.0706], ["O", 0.1574, 0.4392, 0.3028], ["O", 0.711, 0.0575, 0.9559], ["N", 0.4698, 0.034, 0.7636], ["Si", 0.9792, 0.2568, 0.7219], ["Si", 0.2883, 0.1357, 0.292], ["O", 0.6942, 0.8981, 0.3502], ["O", 0.8326, 0.0058, 0.5128], ["N", 0.7613, 0.5177, 0.1562], ["O", 0.9218, 0.1524, 0.6362], ["O", 0.984, 0.3755, 0.6503], ["Si", 0.814, 0.8946, 0.6019], ["Si", 0.4784, 0.1758, 0.4696], ["O", 0.4532, 0.1844, 0.9642], ["O", 0.044, 0.778, 0.8694], ["N", 0.3436, 0.4246, 0.4667], ["O", 0.8163, 0.7622, 0.5583], ["O", 0.3517, 0.5271, 0.2765], ["N", 0.7726, 0.5428, 0.602], ["N", 0.7948, 0.1528, 0.2967], ["Si", 0.0899, 0.3167, 0.2986], ["O", 0.3027, 0.7496, 0.2126], ["O", 0.2259, 0.5714, 0.0719], ["Hf", 0.7274, 0.129, 0.5949], ["Si", 0.4233, 0.0645, 0.8961], ["Si", 0.3944, 0.9979, 0.6457], ["N", 0.6716, 0.9255, 0.6393], ["O", 0.4432, 0.4429, 0.7016], ["N", 0.6706, 0.9029, 0.1307], ["O", 0.5553, 0.511, 0.2178], ["O", 0.0202, 0.2741, 0.1874], ["O", 0.5522, 0.4947, 0.5148], ["Hf", 0.0045, 0.8324, 0.028], ["Si", 0.2588, 0.5069, 0.3872], ["Hf", 0.4281, 0.7811, 0.882], ["Si", 0.6582, 0.583, 0.5198], ["O", 0.7994, 0.6891, 0.7839], ["N", 0.6178, 0.3649, 0.9204], ["O", 0.2908, 0.8671, 0.8394], ["O", 0.0883, 0.7858, 0.1651], ["O", 0.3278, 0.4168, 0.9249], ["N", 0.1067, 0.192, 0.7391], ["N", 0.3238, 0.1064, 0.1524], ["O", 0.8126, 0.7323, 0.2376], ["O", 0.5965, 0.7058, 0.556], ["O", 0.1854, 0.222, 0.3247], ["N", 0.8742, 0.7024, 0.023], ["Hf", 0.8962, 0.4337, 0.5228], ["Hf", 0.6362, 0.9841, 0.809], ["Hf", 0.2804, 0.9222, 0.1825], ["Si", 0.0179, 0.7906, 0.7332], ["N", 0.9904, 0.6652, 0.6629], ["O", 0.1839, 0.9235, 0.0315], ["O", 0.8916, 0.2715, 0.8273], ["O", 0.7092, 0.572, 0.3874], ["N", 0.794, 0.2712, 0.4989], ["N", 0.2296, 0.9996, 0.328], ["O", 0.9662, 0.5662, 0.4503], ["Hf", 0.932, 0.147, 0.4419], ["Hf", 0.4512, 0.3471, 0.8394], ["O", 0.4214, 0.0695, 0.5327], ["O", 0.4552, 0.923, 0.2038], ["Hf", 0.7437, 0.2356, 0.903], ["Si", 0.5274, 0.8957, 0.09], ["Si", 0.3239, 0.5427, 0.9801], ["Si", 0.0959, 0.9769, 0.3811], ["O", 0.1184, 0.8449, 0.6481], ["O", 0.4507, 0.5505, 0.0467], ["O", 0.7411, 0.8546, 0.9174], ["O", 0.6645, 0.6339, 0.9512]]}, "structure_after_r2scan": {"lattice_angstrom": [[11.581, -0.042, -0.038], [-0.042, 11.544, -0.244], [-0.038, -0.244, 11.83]], "sites_fractional": [["Si", 0.6878, 0.4898, 0.2753], ["Hf", 0.908, 0.1427, 0.1621], ["Hf", 0.6036, 0.0525, 0.2821], ["Hf", 0.0506, 0.0169, 0.6662], ["Si", 0.7673, 0.9503, 0.0222], ["O", 0.2588, 0.0386, 0.6694], ["O", 0.4301, 0.8608, 0.6055], ["N", 0.4853, 0.9555, 0.9606], ["Si", 0.7742, 0.7104, 0.9167], ["O", 0.0843, 0.994, 0.8305], ["O", 0.9927, 0.6119, 0.1953], ["N", 0.4266, 0.1817, 0.3448], ["Hf", 0.0603, 0.7024, 0.5004], ["O", 0.3511, 0.2384, 0.7551], ["O", 0.2754, 0.0814, 0.8828], ["O", 0.0001, 0.0448, 0.3024], ["O", 0.5624, 0.1379, 0.1435], ["O", 0.5844, 0.7257, 0.2363], ["O", 0.4861, 0.2803, 0.5644], ["Hf", 0.4626, 0.3746, 0.3093], ["O", 0.3292, 0.6389, 0.8912], ["Si", 0.1974, 0.9547, 0.89], ["Hf", 0.4407, 0.6491, 0.1911], ["Hf", 0.6285, 0.4976, 0.0365], ["O", 0.8224, 0.2303, 0.0573], ["O", 0.0103, 0.3021, 0.4142], ["Si", 0.7158, 0.2466, 0.3839], ["N", 0.9117, 0.9048, 0.7035], ["O", 0.0749, 0.0471, 0.4951], ["Hf", 0.1556, 0.6512, 0.2306], ["O", 0.0593, 0.8388, 0.3962], ["Si", 0.8624, 0.6377, 0.1517], ["Si", 0.2415, 0.1569, 0.7567], ["O", 0.4564, 0.7735, 0.0543], ["O", 0.5481, 0.7846, 0.7692], ["N", 0.6485, 0.3546, 0.3206], ["N", 0.6228, 0.1423, 0.4455], ["Si", 0.6926, 0.8147, 0.2408], ["N", 0.1952, 0.6359, 0.4126], ["Si", 0.8418, 0.6517, 0.6552], ["O", 0.4212, 0.3187, 0.1556], ["Si", 0.56, 0.8103, 0.6329], ["N", 0.687, 0.1431, 0.7575], ["Si", 0.4358, 0.1856, 0.1076], ["Si", 0.4424, 0.416, 0.57], ["N", 0.9031, 0.9727, 0.0682], ["O", 0.1597, 0.4415, 0.3053], ["O", 0.7137, 0.0587, 0.954], ["N", 0.4689, 0.0316, 0.7636], ["Si", 0.9823, 0.2616, 0.7245], ["Si", 0.2945, 0.1303, 0.2874], ["O", 0.6741, 0.9092, 0.3421], ["O", 0.8307, 0.9999, 0.5146], ["N", 0.7677, 0.522, 0.1595], ["O", 0.9216, 0.1549, 0.6365], ["O", 0.9887, 0.3807, 0.6578], ["Si", 0.8093, 0.8899, 0.6009], ["Si", 0.4812, 0.1702, 0.4762], ["O", 0.4471, 0.1901, 0.9629], ["O", 0.0394, 0.7864, 0.8685], ["N", 0.3367, 0.4185, 0.4721], ["O", 0.8142, 0.7544, 0.5577], ["O", 0.3629, 0.5293, 0.294], ["N", 0.77, 0.5346, 0.5974], ["N", 0.793, 0.1498, 0.2979], ["Si", 0.0989, 0.3133, 0.3052], ["O", 0.3127, 0.7558, 0.2359], ["O", 0.246, 0.5794, 0.0931], ["Hf", 0.7338, 0.1317, 0.5979], ["Si", 0.422, 0.0655, 0.8942], ["Si", 0.3943, 0.9938, 0.6447], ["N", 0.6672, 0.9179, 0.6391], ["O", 0.4451, 0.4501, 0.7044], ["N", 0.6683, 0.9049, 0.1223], ["O", 0.558, 0.503, 0.2148], ["O", 0.0268, 0.2669, 0.196], ["O", 0.5493, 0.4828, 0.5073], ["Hf", 0.0077, 0.8319, 0.031], ["Si", 0.2606, 0.5076, 0.3939], ["Hf", 0.4198, 0.7812, 0.8804], ["Si", 0.6563, 0.5751, 0.5167], ["O", 0.7944, 0.6823, 0.7835], ["N", 0.6192, 0.3647, 0.921], ["O", 0.2846, 0.8637, 0.831], ["O", 0.114, 0.8066, 0.1655], ["O", 0.322, 0.415, 0.9257], ["N", 0.1089, 0.1942, 0.7361], ["N", 0.3212, 0.103, 0.1468], ["O", 0.8136, 0.748, 0.2343], ["O", 0.5898, 0.6958, 0.5576], ["O", 0.2042, 0.228, 0.3293], ["N", 0.8762, 0.7007, 0.0208], ["Hf", 0.9055, 0.4294, 0.5268], ["Hf", 0.6377, 0.9827, 0.8074], ["Hf", 0.2754, 0.9148, 0.174], ["Si", 0.012, 0.7919, 0.7331], ["N", 0.9866, 0.6613, 0.665], ["O", 0.1809, 0.9289, 0.0204], ["O", 0.8951, 0.277, 0.8295], ["O", 0.7028, 0.5776, 0.3856], ["N", 0.801, 0.2729, 0.5001], ["N", 0.2302, 0.9972, 0.3203], ["O", 0.9686, 0.5625, 0.4509], ["Hf", 0.9309, 0.1414, 0.4368], ["Hf", 0.4516, 0.3519, 0.8385], ["O", 0.4256, 0.0608, 0.5332], ["O", 0.4637, 0.9377, 0.2069], ["Hf", 0.7489, 0.236, 0.9058], ["Si", 0.5231, 0.8999, 0.0866], ["Si", 0.3248, 0.5422, 0.9852], ["Si", 0.0974, 0.9709, 0.3744], ["O", 0.1112, 0.841, 0.6425], ["O", 0.4579, 0.5483, 0.0409], ["O", 0.7427, 0.8531, 0.9136], ["O", 0.6617, 0.6368, 0.9537]]}, "run_times": ["r²SCAN and HSE06 on the channel's crystal in our DFT code (8 atoms): 8 s on 16 vCPUs (Intel Xeon).", "melt, quench and vibrations of the glass with PET-MAD, 6 runs (115 atoms): 2,382 to 3,202 s each on 4 vCPUs (AMD EPYC).", "r²SCAN relaxation of the glass in our DFT code, 6 runs (115 atoms): 391 to 958 s each on 16 vCPUs (Intel Xeon).", "levels of the glass in our DFT code, once with HSE06 and twice with dielectric-dependent PBE0, 6 runs (115 atoms): 568 to 1,178 s each on 16 vCPUs (Intel Xeon).", "melt and quench of the insulator on the channel with PET-MAD, 10 runs (288 atoms): 1,034 to 2,048 s each on 16 vCPUs (AMD EPYC, Intel Xeon).", "r²SCAN relaxation of the stack in our DFT code, 10 runs (384 atoms): 244 to 732 s each on 16 vCPUs (Intel Xeon)."]}